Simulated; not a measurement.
{"title": "A matched pair for the selective deposition of HfO₂: Hf(MeCp)₂Me(OMe), with SiMe₃(NMe₂) as the inhibitor, on W(110) and on Si₃N₄", "precursor": "Hf(MeCp)₂Me(OMe) [methoxo(methyl)bis(methylcyclopentadienyl)hafnium]", "inhibitor": "SiMe₃(NMe₂) [(dimethylamino)trimethylsilane]", "co-reactant": "H₂O [water]", "series": ["Selective deposition: each precursor, after SiMe₃(NMe₂) [(dimethylamino)trimethylsilane], on two surfaces. The first is bare W(110), and the second is amorphous Si₃N₄ with 4.3 NH₂ and 4.3 NH per nm²", "Selective deposition: Hf(MeCp)₂Me(OMe) [methoxo(methyl)bis(methylcyclopentadienyl)hafnium], after each inhibitor, on two surfaces. The first is bare W(110), and the second is amorphous Si₃N₄ with 4.3 NH₂ and 4.3 NH per nm²"], "method": "Plane-wave PAW DFT, on periodic slabs. Learned potentials quenched any glass and proposed the poses and paths, and r²SCAN+rVV10 refined the lowest, so it gives the structures, bond lengths and charges. The other functionals' energies are single points on those structures, with hybrids only where the slab has a gap. A lower pose or path may exist, and only a few sorts of first reaction were searched. On a layer those were up to three sorts at what is left of the surface, and one attack on the inhibitor.", "known_errors": "Such calculations failed our test of whether they predict a measured selectivity. A kinetic rule, which we fixed beforehand, turned their energies into a call of growth on one surface, on the other, or with no selectivity. It was right for 22 of 50 published cases (44%), where always saying “no selectivity” is right for 25. Of the 25 selective cases it got 6 and had 3 backwards, and it called 9 of the other 25 selective. Where all the functionals agreed it was right for 19 of 38. On 24 further cases it got 11, as does that same guess. This tests the slabs, the energies and that rule together, and says nothing of any one energy's accuracy. The simpler comparisons of rates that are given here weren't tested themselves, and neither they nor the methods' agreement should be read as a forecast of whether or where a film grows. Each surface is one small, ideal patch, which is taken to stay as it is. A rate is that of the most reactive site that was found, however scarce, so a face with few such sites can seem as reactive as one with many. Steps, grain boundaries, dirt, later reactions, the precursor's decomposition in the gas and the growth of nuclei are left out, so a ratio of first steps' rates isn't a film's selectivity. This method's transition states missed our check against measurements: r²SCAN+rVV10 put 18 of 19, mostly of small molecules on silicon and metals, lower against the gas than experiments do, and was off by 0.38 eV on average (76% of their mean size, or 3.7 decades in a rate at 250 °C), and rev-vdW-DF2 by 0.30 eV (59%). A second check judged r²SCAN+rVV10's mean errors by pass marks that we fixed beforehand. Its measurements are mostly of small molecules, and its desorptions mostly of weakly bound ones, near 200 K. The 55 free-energy barriers to desorption from metals were 22% off, mostly too high, which passes, but is no better than guessing one value for all (rev-vdW-DF2 was 30% off, mostly too low, and misses). Without Au and Ag r²SCAN+rVV10's error is 32%, which would miss. The 31 on bare oxides and graphite were 18% off, which passes (rev-vdW-DF2 was 29% off, and misses). The 20 prefactors of desorption were 1.5 decades off, mostly too high, which only just passes, but is no better than guessing one value for all. The 16 free-energy barriers to a first reaction on metals were 26% off, mostly too low, which misses (rev-vdW-DF2 was 26% off, mostly too low, and misses). The 14 free-energy barriers to a layer's decomposition on metals were 51% off, mostly too high, which misses, and is no better than guessing one value for all (rev-vdW-DF2 was 50% off, and misses). The worst was four times too high, in a perfect layer that left its fragments no free site, and 3 more layers gave no value. The 10 chances that a precursor reacts at a collision were 4.2 decades off, too high in 8, which misses, and is no better than guessing one value for all (rev-vdW-DF2 was 4.0 decades off, too high in 8, and misses). About half of those references are our estimates from the dose that saturates a face, whereas the calculation is for its best site. The 12 chances that H₂ or CH₄ reacts at a collision with a metal were 1.6 decades off, too high in 12, which passes (rev-vdW-DF2 was 1.0 decades off, too high in 10, and passes). The 43 full layers' densities were 27% off, which misses. On metals the outcome was right for 42 of 43 molecules that react on heating, and 18 of 27 that leave whole, which misses. Another 5 of its slowest cases hadn't ended. No rate was checked for a precursor of Mo, Ru or Hf, on a native oxide, or for any precursor on a layer. The Si₃N₄ slab isn't in its lowest form. The values here count from the slab as it was prepared, unless they say otherwise.", "definitions": "Energies are electronic ones, in eV, with no zero-point term. A binding energy, a top and a reaction energy count from the surface and the molecule apart, and are negative where they lie lower. A reaction's top is its highest saddle, or what stands in for one, and its products may lie higher still. Its barrier is that top above the whole molecule's bound state, as it's given. No barrier was searched between that state and the gas or a path's start, so the desorption barrier is taken as the binding's size. A reaction's values are those of the site where its path was followed, and its product may lie lower at another. A table of the fastest reaction's rates takes each method's own fastest at each temperature. But on a layer each reaction's way in from the gas was followed too, and gives the top where it's the harder step. A layer's loss counts from the intact layer, with any co-reactant apart. It's that of one of the better-held molecules, so a weaker one may go sooner, and the last ones later. A method that has no value for it is given r²SCAN+rVV10's in the fates. Those and the uptakes are a freshly dosed layer's, before any co-reactant. A star marks what is bound to the surface, and ·H a molecule or ligand that has taken up a hydrogen.", "rates": {"about": "Rates are by transition-state theory, from each named method's energies on r²SCAN+rVV10's structures, with a value for each temperature. The spread is the range of the methods' logarithms. rev-vdW-DF2 and optB88-vdW are close kin, so their agreement shows little. Gases are ideal, with their translation, rigid rotation, symmetry number and spin. Calculated vibrations are r²SCAN+rVV10's harmonic ones, of the whole molecule and of the surface's light atoms that it engages. A small imaginary one counts as real, and any under 50 cm⁻¹ is raised to that. Estimated vibrations come from a rule of ours, which turns a gas's rigid motions into soft vibrations and is fitted to calculated ones, so their prefactors are only typical ones. On 919 calculated states, most of them outside that fit, it misses the free energy's thermal part by 12% on average (about 13-fold in a rate at 280 °C), and by far more with bulky ligands, so it's shifted to match a like calculated state where there is one. For a bulky precursor that is bonded or reacting on an insulator's layer, that shift instead comes from fits of ours to how tightly its structure is held, made on about 4,000 calculated states. With each face left out in turn, they miss those states' thermal part by 5% on average (about threefold in a rate at 250 °C). They're less sure in the most crowded states, and at a top that is no saddle. On a conductor's layer the same fits are used, and are less sure, since they were made on insulators. They're corrected there by half of their mean miss on the clean face, for that precursor or else for others. Every site is taken to cover 0.2 nm², to match the calculated one, to ignore its neighbours and to trap each molecule that strikes it while it's empty. Desorption follows from that by detailed balance. “At once” marks a constant over kT/h, about 10¹³ s⁻¹, where this theory fails and no spread is given. A reaction's rate is how fast an unreacted site is converted for good, if that were its only reaction. A product can fall back until its by-product leaves, or until a further step uses it up, which is assumed to take a second. Only the time that a site spends unreacted is counted, so a rate can exceed that step's. A layer's group that leaves as a molecule counts as lost only once it's in the gas. An H atom that splits off an arriving molecule on a metal is assumed not to return. The rate includes the wait for a molecule, so it can't exceed the collisions, and methods that all reach that limit may still differ on the barrier. Tunnelling, other conformers and a weakly bound molecule's free gliding are left out, so the spread isn't the whole error. These are single steps on an ideal face, and not rates of growth.", "celsius": [150, 250, 350], "pressures_Pa": {"precursor": 10, "inhibitor": 100, "co-reactant": 100}}, "surfaces": {"W(110)": {"is": "bare W(110)", "work_function_eV": {"r²SCAN+rVV10": 4.99}}, "Si₃N₄": {"is": "amorphous Si₃N₄ with 4.3 NH₂ and 4.3 NH per nm²", "note": "This is one patch of 1.2 nm² of one glass, whose sites differ from each other and from other patches'. Its top has tetrahedra that share an edge, which may be unusually reactive.", "slab's_band_edges_from_the_vacuum_eV": {"r²SCAN+rVV10": {"highest_filled": -4.53, "lowest_empty": -0.76}, "HSE06-D3(BJ)": {"highest_filled": -5.15, "lowest_empty": -0.75}}}}, "precursor_on_the_clean_surfaces": {"Si₃N₄": {"cell": "1.16 nm², 105 atoms before the gas, 1×1 k-points and 540 eV", "whole_molecule": {"held_by": "1 hydrogen bond between its O and the face's H", "shortest_distances_Å": {"its O to the face's H": 2.02}, "bader_charge_of_the_bound_molecule_e": 0.0, "binding_energy_eV": {"r²SCAN+rVV10": -1.04, "rev-vdW-DF2": -0.92, "optB88-vdW": -1.24, "HSE06-D3(BJ)": -1.2, "ωB97M-V": -1.17, "spread": "0.32 eV (31%)"}, "vibrations": "calculated", "desorption": {"log10_prefactor_per_second_at_250_C": 19.7, "log10_rate_constant_per_second": {"r²SCAN+rVV10": [8.5, 10.7, 12.1], "rev-vdW-DF2": [10.1, 11.9, "at once"], "optB88-vdW": [6.3, 8.8, 10.6], "HSE06-D3(BJ)": [6.7, 9.2, 10.9], "ωB97M-V": [7.0, 9.5, 11.1], "spread": [3.8, 3.1, null]}}}, "fastest_reaction_by_r²SCAN+rVV10_at_250_C": {"equation": "N–H* + Hf(MeCp)₂Me(OMe) → N–Hf(MeCp)₂Me* + MeOH", "sort": "exchange of its OMe with the face's N–H", "lengths_at_its_top_Å": {"N–H, parting": 1.39, "H–O, forming": 1.12, "Hf–N, forming": 2.31}, "reaction_energy_with_the_by_product_in_the_gas_eV": {"r²SCAN+rVV10": -0.12, "rev-vdW-DF2": -0.03, "optB88-vdW": -0.28, "HSE06-D3(BJ)": -0.44, "ωB97M-V": -0.35, "spread": "0.41 eV (342%)"}, "desorption_barrier_of_the_by_product_eV": {"r²SCAN+rVV10": 0.32, "rev-vdW-DF2": 0.24, "optB88-vdW": 0.33, "HSE06-D3(BJ)": 0.27, "ωB97M-V": 0.28, "spread": "0.09 eV (28%)"}, "vibrations": "calculated", "log10_prefactor_per_second_at_250_C": 10.8}, "other_reactions": [{"equation": "N–H* + Hf(MeCp)₂Me(OMe) → N–Hf(MeCp)₂(OMe)* + CH₄", "r²SCAN+rVV10": {"reaction_energy_with_the_by_product_in_the_gas_eV": -1.95}}]}}, "inhibitor_on_the_clean_surfaces": {"W(110)": {"cell": "1.13 nm², 64 atoms before the gas, 3×3 k-points and 510 eV", "whole_molecule": {"held_by": "1 bond between its N and the face's W", "shortest_distances_Å": {"its N to the face's W": 2.41}, "its_most_stretched_bond": "Si–N, by 6%", "bader_charge_of_the_bound_molecule_e": -0.08, "binding_energy_eV": {"r²SCAN+rVV10": -1.38, "rev-vdW-DF2": -1.11, "optB88-vdW": -1.14, "spread": "0.27 eV (20%)"}, "vibrations": "calculated", "desorption": {"log10_prefactor_per_second_at_250_C": 19.1, "log10_rate_constant_per_second": {"r²SCAN+rVV10": [3.1, 6.2, 8.3], "rev-vdW-DF2": [6.4, 8.8, 10.5], "optB88-vdW": [6.1, 8.6, 10.2], "spread": [3.3, 2.6, 2.2]}}}, "fastest_reaction_by_r²SCAN+rVV10_at_250_C": {"equation": "SiMe₃(NMe₂) → C₅H₁₄NSi* + H*, by C–H scission", "doubts": ["Some of these results are doubtful; see the notes after them."], "sort": "scission of one of its C–H bonds", "lengths_at_its_top_Å": {"C–H, parting": 1.39}, "bader_charge_of_the_gas's_atoms_at_its_end_e": -1.13, "vibrations": "calculated", "log10_prefactor_per_second_at_250_C": 12.1, "notes_on_the_results": {"doubts": ["Its reaction energy is that of a lower form of the product, to which no way was calculated."]}}, "other_reactions": [{"equation": "SiMe₃(NMe₂) → SiMe₃* + NMe₂*", "doubts": ["Some of these results are doubtful; see the notes after them."], "notes_on_the_results": {"doubts": ["No path was found.", "On its path the molecule comes near its periodic image, so the values include that contact."]}}]}, "Si₃N₄": {"cell": "1.16 nm², 105 atoms before the gas, 1×1 k-points and 510 eV", "whole_molecule": {"held_by": "1 hydrogen bond between its N and the face's H", "shortest_distances_Å": {"its N to the face's H": 2.12}, "bader_charge_of_the_bound_molecule_e": 0.01, "binding_energy_eV": {"r²SCAN+rVV10": -0.71, "rev-vdW-DF2": -0.63, "optB88-vdW": -0.85, "HSE06-D3(BJ)": -0.76, "ωB97M-V": -0.79, "spread": "0.22 eV (31%)"}, "vibrations": "calculated", "desorption": {"log10_prefactor_per_second_at_250_C": 17.7, "log10_rate_constant_per_second": {"r²SCAN+rVV10": [10.6, 12.0, 12.9], "rev-vdW-DF2": [11.5, 12.8, "at once"], "optB88-vdW": [9.0, 10.7, 11.8], "HSE06-D3(BJ)": [10.0, 11.5, 12.5], "ωB97M-V": [9.7, 11.3, 12.3], "spread": [2.5, 2.1, null]}}}, "fastest_reaction_by_r²SCAN+rVV10_at_250_C": {"equation": "N–H* + SiMe₃(NMe₂) → N–SiMe₃* + HNMe₂", "sort": "exchange of its NMe₂ with the face's N–H", "lengths_at_its_top_Å": {"N–H, parting": 1.58, "H–N, forming": 1.1, "Si–N, forming": 2.41}, "reaction_energy_with_the_by_product_in_the_gas_eV": {"r²SCAN+rVV10": -0.42, "rev-vdW-DF2": -0.34, "optB88-vdW": -0.43, "HSE06-D3(BJ)": -0.54, "ωB97M-V": -0.44, "spread": "0.20 eV (48%)"}, "desorption_barrier_of_the_by_product_eV": {"r²SCAN+rVV10": 0.5, "rev-vdW-DF2": 0.45, "optB88-vdW": 0.59, "HSE06-D3(BJ)": 0.53, "ωB97M-V": 0.55, "spread": "0.14 eV (28%)"}, "vibrations": "calculated", "log10_prefactor_per_second_at_250_C": 11.4}}}, "inhibitor_layers": {"W(110)": {"form": "a layer of SiC₅H₁₄N from SiMe₃(NMe₂), held by C–W and N–W bonds (SiMe₃(NMe₂) → SiC₅H₁₄N* + ½ H₂)", "molecules_in_the_cell": 3, "molecules_per_nm2": 2.0, "height_Å": 5.4, "bonds_to_the_face": {"Si–W": {"for_each_molecule": 0.3, "mean_Å": 3.18}, "C–W": {"for_each_molecule": 2.3, "mean_Å": 2.36}, "N–W": {"for_each_molecule": 1.0, "mean_Å": 2.4}}, "share_of_the_face_hidden_from_above": 0.84, "widest_opening_from_above_Å": 1.4, "widest_opening_with_one_missing_Å": 7.0, "energy_of_adding_the_first_eV": {"r²SCAN+rVV10": -1.63, "rev-vdW-DF2": -1.39, "optB88-vdW": -1.34, "spread": "0.29 eV (18%)"}, "loss_by_heat": {"equation": "C₅H₁₄NSi* → CH₂* + C₄H₁₂NSi*", "doubts": ["Only the scission of one of each molecule's Si–C bonds was searched. Its other bonds may part far sooner.", "Some of these results are doubtful; see the notes after them."], "vibrations": "calculated and estimated", "log10_rate_of_crossing_its_top_per_molecule_per_second": {"r²SCAN+rVV10": [10.7, 11.0, 11.3], "rev-vdW-DF2": [10.5, 10.9, 11.1], "optB88-vdW": [9.7, 10.2, 10.6], "spread": [1.0, 0.8, 0.7]}, "notes_on_the_results": {"doubts": ["By r²SCAN+rVV10 at 250 °C its product mostly falls back, so its rate of crossing is an upper limit on its decomposing by this path.", "In C₅H₁₄NSi* → CH₂* + C₄H₁₂NSi* nothing was followed to the gas. Its products lie where the path ended, which may be far above their lowest places. So the molecule may decompose nearly as fast as it crosses that top."]}}, "loss_by_H₂O": {"equation": "C₅H₁₄NSi* + H₂O → SiMe₃(NMe₂) + OH*", "doubts": ["Some of these results are doubtful; see the notes after them."], "reaction_energy_with_the_by_product_in_the_gas_eV": {"r²SCAN+rVV10": 0.43, "rev-vdW-DF2": 0.32, "optB88-vdW": 0.3, "spread": "0.13 eV (30%)"}, "the_same_with_the_product_settled_to_a_lower_form_which_the_rates_do_not_use_eV": {"r²SCAN+rVV10": 0.1, "rev-vdW-DF2": 0.02, "optB88-vdW": 0.02, "spread": "0.08 eV (80%)"}, "vibrations": "calculated", "log10_rate_per_molecule_per_second": {"r²SCAN+rVV10": [-1.4, -0.8, -0.4], "rev-vdW-DF2": [-1.6, -1.0, -0.5], "optB88-vdW": [-0.6, -0.1, 0.2], "spread": [1.0, 0.9, 0.7]}, "notes_on_the_results": {"doubts": ["The layer is crowded, in that its weakest molecule gains 0.3 eV less than a lone one in r²SCAN+rVV10. Any one molecule's loss can relieve that, so a fast loss may only thin the layer."]}}}, "Si₃N₄": {"no_layer": "No layer was built, since by r²SCAN+rVV10 the whole molecule leaves within a second even at 100 °C, and no reaction that was found would leave a lasting product within an hour at 1 kPa and up to 400 °C."}}, "precursor_on_a_layer_with_one_molecule_missing": {"W(110)": {"note": "These take the layer as given, though r²SCAN+rVV10 doesn't show it to stay at 150 or 250 or 350 °C.", "not_searched": ["No further reaction was searched, since in the learned potential the precursor reacts freely with the face itself."], "whole_molecule": {"held_by": "bonding of its C to the face's W", "shortest_distances_Å": {"its C to the face's W": 2.13}, "height_of_its_Hf_above_the_undisturbed_layer's_highest_heavy_atom_Å": -0.4, "bader_charge_of_the_bound_molecule_e": -1.29, "binding_energy_eV": {"r²SCAN+rVV10": -1.98, "rev-vdW-DF2": -1.62, "optB88-vdW": -1.62, "spread": "0.36 eV (18%)"}, "vibrations": "estimated", "desorption": {"log10_prefactor_per_second_at_250_C": 20.5, "log10_rate_constant_per_second": {"r²SCAN+rVV10": [-2.9, 1.6, 4.6], "rev-vdW-DF2": [1.4, 5.1, 7.6], "optB88-vdW": [1.4, 5.1, 7.5], "spread": [4.3, 3.5, 3.0]}}}}}, "comparison": {"about": "These are calculated steps on ideal slabs, and no forecast of whether or where a film grows, even where the methods agree. A rule that we built on such steps called 22 of 50 published cases of selective deposition rightly (44%), where always saying “no selectivity” gets 25. What follows comes from the same states as the rates above. The precursor's uptake is how often an empty site gains it for at least a second. Where the bound molecule stays that long, every collision is assumed to count, less any that a calculated saddle before that state turns back. Otherwise it's the collisions times the chance of its likeliest reaction that leaves its central atom there. It has a range where a product can fall back or carry that atom off, or where the whole molecule, if it ignored its neighbours, would fill most sites but leaves within a second, as the further step that uses that state up takes a second or no time. Where r²SCAN+rVV10 has a by-product leave within that second, its calculated exit is the further step, and gives no range. By our own criterion the inhibitor stays where a lone molecule takes the layer's form within 100 s at 100 Pa, and then can't return to the gas within a second. A form that loses an H to a metal, or an acidic one to a bare metallic nitride's N or a metal's adsorbed O (whose hop to the metal is assumed), stays instead unless it's over 0.2 eV uphill in free energy, with that H adsorbed or gone as H₂ at 0.1 Pa, and always where we lack the H's energy. The layer is then taken to be complete, unless heat removes one of its molecules, or takes one over the top of a scission on a metal (other than a β hydrogen's), within a second, which may only thin it, and the precursor then has no rate. Nor has it where a form that wouldn't last crosses such a top, or loses one of two fragments other than H, sooner than it returns to the gas. Otherwise, where no form stays the surface is taken to be clean, though a few molecules may still break there, and where only another form does, whose layer wasn't calculated, the precursor has no rate. A layer is full by our own cut-off on what a further molecule gains, and a missing molecule's site is as it was before the inhibitor came. Further bonds, cross-links and reactions of a molecule's leftover ligands are left out, and only a few sorts of loss were searched. A form that has given off a by-product is assumed not to return, though on a hydroxylated oxide it might, by taking a neighbouring OH's proton.", "the_inhibitor's_fate": {"W(110)": {"note": "These leave out a possible way of decomposing, which wasn't searched.", "r²SCAN+rVV10": ["thins or decomposes", "thins or decomposes", "thins or decomposes"], "rev-vdW-DF2": ["thins or decomposes", "thins or decomposes", "thins or decomposes"], "optB88-vdW": ["thins or decomposes", "thins or decomposes", "thins or decomposes"]}, "Si₃N₄": {"r²SCAN+rVV10": ["reacts too slowly to stay", "reacts too slowly to stay", "reacts too slowly to stay"], "rev-vdW-DF2": ["reacts too slowly to stay", "reacts too slowly to stay", "reacts too slowly to stay"], "optB88-vdW": ["reacts too slowly to stay", "reacts too slowly to stay", "reacts too slowly to stay"], "HSE06-D3(BJ)": ["reacts too slowly to stay", "reacts too slowly to stay", "reacts too slowly to stay"], "ωB97M-V": ["reacts too slowly to stay", "reacts too slowly to stay", "reacts too slowly to stay"]}}, "log10_of_the_precursor's_uptake_on_W(110)_over_that_on_Si₃N₄": {"without the inhibitor": {"r²SCAN+rVV10": [8.5, 8.6, 8.6], "rev-vdW-DF2": [10.3, 10.1, 9.9], "optB88-vdW": [6.7, 7.1, 7.4], "spread": [3.6, 3.0, 2.5]}}, "at_250_C": {"the inhibitor": "By r²SCAN+rVV10, on W(110) the inhibitor thins or decomposes, and on Si₃N₄ it reacts too slowly to stay. On W(110) heat breaks up a better-held molecule of the layer in very roughly 10^-11 s (C₅H₁₄NSi* → CH₂* + C₄H₁₂NSi*, -0.3 eV), though its fragments may rejoin. What that leaves can differ from the calculated gap. On W(110) H₂O removes a better-held molecule of the layer in about 10^1 s (C₅H₁₄NSi* + H₂O → SiMe₃(NMe₂) + OH*, +0.4 eV), which may only thin it, as it's crowded. What that leaves can differ from the calculated gap.", "without the inhibitor": "By r²SCAN+rVV10, on W(110) the precursor binds by 3.1 eV and stays, and is assumed to be taken up at every collision, which is an upper limit, as any barrier on its way in is left out. On W(110) its bound state already has a bond far longer than in the gas, and so is partly reacted. On Si₃N₄ the precursor is taken up by reacting (N–H* + Hf(MeCp)₂Me(OMe) → N–Hf(MeCp)₂Me* + MeOH), at about 10^-5 s⁻¹. Its calculated uptake is at least tenfold faster on W(110) by all 3 methods."}}, "run_times": {"about": "Measured hours of all the calculations that this pair draws on, most of which other records share. A card is a GPU.", "programs": ["dft", "dft", "PET-MAD-S 1.6.0", "simple-dftd3 1.7"], "r²SCAN+rVV10": {"core_hours": 1778.6, "card_hours": 0.62}, "rev-vdW-DF2": {"core_hours": 137.06}, "optB88-vdW": {"core_hours": 147.29}, "HSE06-D3(BJ)": {"core_hours": 0.1, "card_hours": 0.07}, "ωB97M-V": {"core_hours": 0.26, "card_hours": 0.14}, "searches, and other runs": {"core_hours": 416.69, "card_hours": 0.2}}}